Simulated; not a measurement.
{"formula": "Cs3NaNp2S6", "space_group": "C2/m", "property": "refractive index and optical absorption", "method": {"name": "r²SCAN+rVV10 by independent particles, moved to HSE06's gap, without excitons, local fields, phonons or spin–orbit coupling", "program": "dft", "known_error": "We have no test on magnets, and in our tests on 54 other crystals with direct gaps over 1.2 eV, it missed the refractive index measured below the gap by 3% on average."}, "notes": ["Spin–orbit coupling, which is left out, splits a partly filled f shell, and may change the gap and this spectrum markedly.", "The onsets share the error of HSE06's gap. We have no test on such magnets, and in our tests on four magnetic dioxides of actinides HSE06 missed the measured gap by 0.3 eV on average.", "The remaining notes are on the crystal's structure and ground state.", "A partly filled 5f shell has several states in r²SCAN, and a calculation can end in one that is up to 0.1 eV per atom above the lowest, with another gap and another ranking of the magnetic orders.", "The ground state's moments on neptunium are the spins alone, without the orbital moments that spin–orbit coupling brings. The real moments on neptunium, and their order, may be quite different, or they may vanish.", "r²SCAN puts the filled 5f levels of neptunium too high and the empty ones too low, so the real gap may be much wider than r²SCAN's.", "With spin–orbit coupling a gap in r²SCAN+rVV10 is usually too narrow, so it needn't be nearer the real one than the gap without.", "r²SCAN+rVV10 can choose the wrong magnetic order, or give one to a crystal that really has none."], "caution": "Some of these results are doubtful; see the notes after them.", "structure": {"cell": {"a": 7.141, "b": 12.386, "c": 8.32, "beta": 106.41}, "sites": [["Cs", "2a", 0, 0, 0], ["Cs", "4g", 0, 0.3445, 0], ["Na", "2d", 0, 0.5, 0.5], ["Np", "4h", 0, 0.1674, 0.5], ["S", "4i", 0.2015, 0, 0.6792], ["S", "8j", 0.2426, 0.3191, 0.6863]], "relaxed_in": "r²SCAN+rVV10", "starting_structure": "a calculated one from the Alexandria database"}, "values": {"refractive_index_at_long_wavelengths": 2.15, "electronic_permittivity": 4.64, "refractive_index_at_589_nm": 2.28, "refractive_index_at_589_nm_by_polarisation": {"perpendicular to the ab plane": 2.17, "along b": 2.3, "along a": 2.36}, "birefringence_at_long_wavelengths": 0.107, "birefringence_at_589_nm": 0.192, "abbe_number": null, "onset_of_direct_absorption_at_1_per_μm_eV": 2.57, "onset_above_band_gap_eV": 0.01, "onset_of_direct_absorption_at_10_per_μm_eV": 3.49, "direct_absorption_at_589_nm_per_μm": 0, "efficiency_of_an_ideal_solar_cell_0.5_μm_thick_by_direct_absorption_percent": 10.9}, "ground_state": {"method": "r²SCAN+rVV10", "program": "dft", "energy_above_hull_meV_per_atom": 0, "magnetic_order": "antiferromagnetic"}, "notes_on_the_results": {"notes": ["Every transition is moved up by 1.35 eV, which makes the least direct gap 2.57 eV, as in HSE06. That is also its band gap, to within 0.02 eV.", "The transition across r²SCAN+rVV10's least direct gap is forbidden or nearly so: its Kane energy 2|p|²/m is under 0.01 eV. The first transition at that point whose mean Kane energy is 1 eV or more lies 2.73 eV higher.", "Some polarisation reaches 1 per μm at 2.57 eV, and at 2.85 eV all of them do, a spread of 0.28 eV. The first polarisation lies at 5° from a and the last along a, 7° apart.", "Up to 10 eV, the mean ε₂, smoothed by 0.1 eV, has peaks of 0.86 at 2.7 eV, 0.75 at 3.1 eV, 4.9 at 5.8 eV and 6.2 at 8.9 eV.", "The mean index rises by 0.2477 from 656 to 486 nm, for an Abbe number of 5.2, which doesn't count, since the crystal absorbs at or near those wavelengths.", "Sunlight (AM1.5G) offers 5.5 mA/cm² above the band gap of 2.56 eV, of which a film 500 nm thick on a mirror, with no reflection at its front, absorbs 5.2. With only the radiative loss of a perfect absorber with that gap, a film's efficiency would be 10.9%. That is as uncertain as the absorption near the edge.", "The shift exceeds the gap that it corrects, so the strength of the absorption near the edge is uncertain. Where that absorption is strong, the index is uncertain too, even at long wavelengths. In a magnet one shift for all transitions is crude, and those within an ion's own shell, which colour many such crystals, are missing. With Np, spin–orbit coupling could lower the edge by anything from almost nothing to about 1.2 eV, and no value from this spectrum is corrected for that. If p, d or f levels of Np form a band edge, spin–orbit coupling mixes them, which can brighten a weak or forbidden transition, though not one that parity forbids, and can shrink the spread between polarisations. r²SCAN+rVV10 misplaces the f levels of Np, so the transitions from or to them are unreliable."]}, "run_times": {"this_property": ["HSE06 single point with band energies, 2 runs (24 atoms, 12 k-points, bands at 6 k-points, spin-polarised): 12 to 20 min each on 32 vCPUs (Intel Xeon).", "PBEsol+U single point, 2 runs (24 atoms, 4 k-points, spin-polarised): 19 to 58 s each on 4 vCPUs (Intel Xeon).", "PBEsol+U search for the lowest filling of the orbitals (24 atoms, 4 k-points, spin-polarised, light settings): 7.5 min on 4 vCPUs (Intel Xeon).", "r²SCAN+rVV10 single point with independent-particle optics, 2 runs (24 atoms, 60 k-points, spin-polarised): 3.7 min (1 k-point for the optics, 86 empty bands) and 27 min (172 empty bands, k·p interpolation between the k-points) on 16 vCPUs.", "Together these used 25 vCPU-hours."]}}